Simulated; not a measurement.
{"material": "amorphous Si₅₀Al₃₂Li₁₈ oxide", "family": "silicate glasses and oxynitrides", "design": {"base": "Si", "second": "Al", "second_percent": 32, "third": "Li", "third_percent": 18, "fourth": null, "fourth_percent": 0, "nitrogen": 0}, "nominal_atomic_percent": {"Al": 12.45, "Li": 7.0, "O": 61.09, "Si": 19.46}, "method": "One cell of this glass, which learned potentials quenched from the melt and DFT then relaxed. One cell's values scatter about the glass's. Springs kept the hot anions from pairing. So fast a quench leaves more disorder than a real glass has, and the composition may really crystallise or unmix. VASP then calculated the cells in r²SCAN+rVV10 at one k-point, without spin. A cell counts as relaxed if no force is over 0.15 eV/Å. A learned potential proposes how the ions follow a strain or a field, and directions in which it slides are pinned. That can leave one cell's modulus a fifth too high. The moduli are Voigt's averages, an upper bound. Neighbours are counted within 1.32 times the cation's usual distance to its three nearest anions, and their means are over the cations. The mean bond length averages each kind of bond's median. The formation energy is from the elements' crystals and molecules, whose runs had their own cutoff and k-meshes, with no correction. The electrons' responses are plain r²SCAN's. The spectrum is of independent electrons on a finer mesh, with the empty bands raised by HSE06's shift. Tauc's line is fitted where α is 30,000 to 200,000 per cm, and no gap is given where it ends well below the cells' lowest transitions. The index is at 633 nm, from ε∞ in a finite field, with that spectrum's dispersion.", "check_against_measurements": {"summary": "Against measurements on dense films and bulk glasses of oxides and oxynitrides, this method's mean error, and its root-mean-square error in a change, were: density 1% low and 5% (45 cases); Young's modulus 18% low and 21% (29 cases); index 1% high and 3% (34 cases); dielectric constant κ 3% low and 37% (76 cases); Tauc gap 13% low and 23% (31 cases, and 1 with no value). Over amorphous materials of all sorts, they were 1% high and 2% for 50 bond lengths, and 1% high and 13% for 53 coordination numbers. No formation energy or thermal conductivity was compared.", "properties": {"density": {"bar": "met", "least_change_taken_as_resolved": "12%"}, "Young's modulus": {"bar": "missed, with an error in a change of 21% (23% among films), against a bar of 11% and 64% for predicting no change", "least_change_taken_as_resolved": "26%"}, "refractive index": {"bar": "missed, with an error in a change of 4.1% among films, against a bar of 3.5% and 19% for predicting no change", "least_change_taken_as_resolved": "7%"}, "dielectric constant κ": {"bar": "missed, with an error in a change of 37% (45% among films), against a bar of 15% and 90% for predicting no change", "least_change_taken_as_resolved": "45%"}, "Tauc gap": {"bar": "missed, with an error in a change of 23%, against a bar of 9% and 39% for predicting no change", "least_change_taken_as_resolved": "26%"}, "mean bond length": {"bar": "missed, with an error in a change of 2.7% among films, against a bar of 2% and 22% for predicting no change", "least_change_taken_as_resolved": "4%"}, "mean coordination number": {"bar": "missed, with an error in a change of 13% (15% among films), against a bar of 10% and 69% for predicting no change", "least_change_taken_as_resolved": "17%"}}}, "atoms_in_the_cell": {"Al": 12, "Li": 8, "O": 62, "Si": 20}, "density_g_per_cm3": 2.464, "youngs_modulus_gpa": 80.999, "mean_coordination": 4.05, "mean_bond_length_angstrom": 1.755, "formation_energy_ev_per_atom": -2.993, "static_dielectric_constant": 5.663, "refractive_index": 1.532, "tauc_gap_ev": 6.606, "bulk_modulus_gpa": 54.257, "shear_modulus_gpa": 32.369, "electronic_dielectric_constant": 2.321, "hse06_gap_between_levels_at_gamma_ev": 6.161, "failures": [], "structure_from_the_learned_potential": {"cubic_cell_side_angstrom": 10.979, "positions_angstrom": {"Al": [[1.237, 4.644, 9.964], [4.065, 7.944, 1.247], [3.192, 7.28, 4.0], [10.497, 0.324, 3.997], [7.021, 3.71, 3.553], [6.516, 5.686, 8.95], [6.74, 8.466, 10.959], [9.393, 9.811, 6.247], [4.721, 8.369, 9.356], [5.425, 9.153, 3.759], [9.855, 5.986, 4.59], [10.797, 6.925, 8.731]], "Li": [[5.931, 7.378, 5.681], [1.726, 4.663, 3.435], [8.005, 4.512, 0.594], [9.828, 4.439, 7.796], [2.567, 6.555, 8.018], [7.311, 4.736, 6.335], [9.128, 9.443, 9.458], [7.365, 0.57, 4.414]], "O": [[4.037, 8.457, 2.944], [0.873, 3.073, 10.606], [7.485, 7.573, 1.242], [4.378, 6.244, 4.786], [1.707, 10.175, 10.853], [6.255, 7.447, 9.551], [6.949, 6.44, 7.238], [3.077, 7.809, 9.42], [5.951, 10.656, 3.161], [0.275, 10.004, 3.192], [10.868, 5.246, 9.056], [4.997, 8.945, 0.12], [7.957, 4.347, 8.677], [10.866, 1.971, 4.01], [8.955, 8.861, 2.892], [4.967, 9.226, 5.418], [1.982, 3.123, 2.088], [10.54, 0.505, 9.842], [10.218, 9.852, 0.815], [3.624, 4.203, 6.287], [5.633, 0.636, 9.284], [0.418, 7.957, 9.973], [2.371, 7.997, 0.779], [6.051, 4.221, 4.961], [10.351, 3.39, 1.903], [6.819, 2.301, 7.619], [2.358, 7.972, 5.341], [7.462, 10.031, 10.424], [10.809, 7.414, 4.787], [8.425, 8.395, 6.147], [0.046, 7.561, 1.884], [1.646, 9.624, 8.506], [1.35, 5.578, 0.48], [8.629, 6.276, 3.387], [7.808, 1.819, 10.029], [6.652, 7.942, 3.771], [9.289, 10.605, 7.816], [4.375, 3.826, 1.087], [2.536, 4.638, 8.728], [6.403, 4.97, 10.618], [8.67, 3.537, 4.061], [9.153, 7.444, 8.433], [4.173, 1.596, 2.442], [9.171, 5.766, 6.249], [6.188, 0.935, 0.866], [9.132, 10.952, 4.976], [0.514, 1.106, 1.266], [4.202, 2.545, 8.213], [9.48, 2.313, 8.107], [6.685, 4.577, 2.086], [0.842, 7.136, 7.288], [2.184, 6.407, 2.854], [0.605, 0.836, 7.384], [4.774, 6.382, 1.242], [5.185, 0.575, 6.656], [3.706, 3.925, 3.702], [0.335, 9.522, 6.219], [6.664, 2.026, 3.262], [5.028, 5.1, 8.26], [10.959, 4.652, 4.165], [4.698, 9.329, 7.952], [2.823, 10.599, 6.393]], "Si": [[6.796, 0.551, 10.412], [0.868, 7.9, 5.869], [3.836, 4.109, 7.929], [4.476, 4.646, 4.97], [4.39, 10.118, 6.615], [7.976, 2.737, 8.68], [8.433, 7.043, 7.027], [5.532, 5.005, 0.996], [10.409, 9.015, 2.22], [7.908, 7.6, 2.817], [0.313, 10.907, 0.19], [3.592, 3.099, 2.288], [1.444, 10.426, 7.188], [5.416, 1.521, 7.942], [1.821, 8.756, 9.97], [0.683, 2.715, 1.155], [5.714, 1.064, 2.392], [10.18, 3.361, 3.557], [10.229, 0.863, 8.305], [1.435, 6.826, 1.453]]}}, "structure_relaxed_by_dft": {"cubic_cell_side_angstrom": 10.921, "positions_angstrom": {"Al": [[1.191, 4.579, 9.89], [4.005, 7.894, 1.201], [3.159, 7.241, 3.962], [10.504, 0.316, 3.987], [6.983, 3.706, 3.57], [6.492, 5.646, 8.934], [6.731, 8.402, 10.885], [9.321, 9.785, 6.214], [4.7, 8.315, 9.294], [5.396, 9.08, 3.706], [9.79, 5.943, 4.567], [10.7, 6.881, 8.671]], "Li": [[5.822, 7.284, 5.66], [1.759, 4.599, 3.479], [8.014, 5.422, 1.061], [9.768, 4.417, 7.689], [2.54, 6.494, 7.975], [7.223, 4.629, 6.469], [9.194, 9.375, 9.466], [7.354, 0.611, 4.383]], "O": [[3.997, 8.406, 2.894], [0.87, 3.008, 10.541], [7.509, 7.437, 1.185], [4.34, 6.204, 4.744], [1.737, 10.143, 10.782], [6.231, 7.405, 9.491], [6.844, 6.424, 7.191], [3.061, 7.739, 9.393], [5.967, 10.571, 3.126], [0.302, 9.914, 3.186], [10.766, 5.207, 9.005], [4.987, 8.893, 0.118], [7.858, 4.339, 8.531], [10.872, 1.963, 4.025], [8.879, 8.844, 2.852], [4.926, 9.126, 5.355], [1.993, 3.116, 2.073], [10.505, 0.51, 9.795], [10.191, 9.782, 0.793], [3.623, 4.18, 6.266], [5.636, 0.57, 9.204], [0.37, 7.957, 9.884], [2.3, 7.952, 0.77], [6.047, 4.203, 5.0], [10.327, 3.395, 1.923], [6.812, 2.246, 7.543], [2.322, 7.945, 5.292], [7.472, 9.955, 10.387], [10.703, 7.397, 4.753], [8.339, 8.381, 6.094], [10.907, 7.475, 1.862], [1.679, 9.567, 8.44], [1.3, 5.521, 0.453], [8.636, 6.217, 3.274], [7.79, 1.784, 9.947], [6.595, 7.842, 3.7], [9.236, 10.58, 7.777], [4.406, 3.737, 1.048], [2.475, 4.562, 8.66], [6.488, 5.0, 10.633], [8.636, 3.513, 4.05], [9.06, 7.415, 8.383], [4.126, 1.516, 2.416], [9.078, 5.752, 6.204], [6.165, 0.913, 0.841], [9.106, 10.92, 4.929], [0.501, 1.091, 1.306], [4.194, 2.486, 8.165], [9.462, 2.347, 8.067], [6.562, 4.693, 2.21], [0.809, 7.083, 7.237], [2.142, 6.349, 2.84], [0.628, 0.863, 7.35], [4.673, 6.324, 1.16], [5.18, 0.541, 6.571], [3.743, 3.868, 3.673], [0.315, 9.487, 6.191], [6.597, 2.042, 3.229], [4.977, 5.05, 8.315], [0.002, 4.628, 4.196], [4.641, 9.252, 7.882], [2.805, 10.552, 6.304]], "Si": [[6.792, 0.526, 10.343], [0.834, 7.869, 5.827], [3.81, 4.052, 7.906], [4.474, 4.609, 4.95], [4.358, 10.044, 6.538], [7.941, 2.731, 8.624], [8.326, 7.029, 6.975], [5.505, 4.97, 0.993], [10.355, 8.956, 2.204], [7.882, 7.557, 2.789], [0.337, 10.86, 0.194], [3.6, 3.041, 2.261], [1.444, 10.388, 7.134], [5.413, 1.47, 7.873], [1.803, 8.712, 9.91], [0.685, 2.7, 1.161], [5.688, 1.037, 2.365], [10.156, 3.337, 3.569], [10.188, 0.887, 8.263], [1.387, 6.757, 1.441]]}}, "run_times": ["melt and quench on the learned potential PET-MAD-S 1.6 (with VASP's single points, to correct its pressure), 6 runs (102 to 103 atoms): 5,488 to 5,914 s each on 4 vCPUs (AMD EPYC).", "r²SCAN+rVV10 relaxation in VASP, 6 runs (102 to 103 atoms): 205 to 929 s each on 16 vCPUs (AMD EPYC, Intel Xeon).", "r²SCAN response to a field in VASP, 4 runs (102 to 103 atoms): 706 to 1,368 s each on 16 vCPUs (AMD EPYC).", "r²SCAN+rVV10 force constants in VASP, 4 runs (102 to 103 atoms): 566 to 777 s each on 16 vCPUs (AMD EPYC).", "r²SCAN+rVV10 elastic constants in VASP, 6 runs (102 to 103 atoms): 609 to 1,284 s each on 16 vCPUs (AMD EPYC, Intel Xeon).", "HSE06 levels in VASP, 4 runs (102 to 103 atoms): 101 to 231 s each on 16 vCPUs (AMD EPYC, Intel Xeon).", "r²SCAN optical spectrum in VASP, 4 runs (102 to 103 atoms): 498 to 847 s each on 16 vCPUs (AMD EPYC, Intel Xeon).", "r²SCAN response to a field in VASP (again, by damped steps, as the Born charges had missed their sum rule) (103 atoms): 2,486 s on 16 vCPUs (AMD EPYC)."]}